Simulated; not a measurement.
{"formula": "Au3Sn2Bi2", "space_group": "C2/m", "property": "Bader charges", "method": {"name": "r²SCAN+rVV10, with Bader's analysis of the density", "program": "our DFT code", "known_error": "In our tests on over 100 crystals, our DFT code's and VASP's mean charges of an element differed by 0.01 e in the median, and by about 0.3 e at most, in perchlorates, where our DFT code's match a calculation with all the electrons."}, "notes": ["A Bader charge is not an oxidation state: in a salt it's usually smaller, and in an alloy it also counts how the atoms share the space.", "Our own script averages the atoms' charges, and gives any maximum of the density on a bond between two like atoms of a non-metal or metalloid to those atoms.", "Electrons between the atoms, as in an electride, count as an atom's unless the density has a maximum there.", "The values leave out spin–orbit coupling."], "structure": {"cell": {"a": 13.621, "b": 4.376, "c": 5.981, "beta": 91.69}, "sites": [["Au", "2a", 0, 0, 0], ["Au", "4i", 0.1721, 0, 0.7434], ["Sn", "4i", 0.4553, 0, 0.2755], ["Bi", "4i", 0.1951, 0, 0.2612]], "relaxed_in": "r²SCAN+rVV10", "starting_structure": "a calculated one from the Alexandria database"}, "values": {"mean_charges_e": {"Au": -0.7, "Sn": 0.51, "Bi": 0.53}, "mean_basin_volumes_Å3": {"Au": 24.5, "Sn": 24.7, "Bi": 27.6}}, "ground_state": {"method": "r²SCAN+rVV10", "program": "our DFT code", "energy_above_hull_meV_per_atom": 27, "magnetic_order": "none"}, "run_times": {"this_property": ["Our DFT code, r²SCAN+rVV10 single point with Bader charges (7 atoms, 540 k-points): 19 s on 16 vCPUs (Intel Xeon)."]}}